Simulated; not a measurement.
{"material": "amorphous Si₇₀H₃₀ at 1.919 g/cm³", "nominal_atomic_percent": {"H": 30.0, "Si": 70.0}, "how_its_cells_were_made": "Learned potentials (NEPs) cooled 6 melts of about 127 atoms (starting temperature 2000 to 2400 K) at 4.4 to 18 K/ps, at the stated density. Of several coolings of each, the amorphous one of lowest energy was annealed by the learned potential PET-MAD. The amorphous ones were 5 from NEP89 and 1 from the NEP fitted to PBEsol. VASP, in r²SCAN+rVV10 without spin, then relaxed each glass's atoms at 0 K. Springs hindered gas molecules from forming while it was hot. The density is an input. So fast a quench leaves far more dangling bonds than a real film has, and the composition may really crystallise or unmix.", "cell": "Number 5 of 6. One cell's values scatter about the glass's.", "atoms_in_the_cell": {"H": 38, "Si": 89}, "structure": {"method": "A learned potential's quench, last relaxed in r²SCAN+rVV10 by our DFT code.", "cubic_cell_side_angstrom": 12.998, "positions_angstrom": {"H": [[9.02, 2.49, 4.65], [12.85, 11.38, 4.25], [7.71, 1.19, 10.8], [6.21, 4.1, 11.92], [0.42, 12.73, 11.17], [12.37, 6.26, 1.41], [1.31, 12.4, 0.12], [4.25, 10.34, 11.14], [5.57, 1.3, 5.96], [4.39, 1.74, 8.0], [2.14, 1.13, 7.27], [2.73, 2.91, 3.61], [2.34, 0.9, 4.64], [6.77, 2.6, 4.13], [1.84, 7.26, 7.83], [3.08, 12.1, 3.83], [3.33, 3.79, 7.23], [4.05, 11.92, 0.15], [4.85, 4.0, 0.66], [5.09, 0.15, 3.09], [10.96, 1.69, 5.71], [6.78, 10.1, 10.57], [7.47, 0.49, 4.51], [1.58, 8.99, 3.2], [1.96, 3.56, 5.92], [8.11, 12.97, 12.91], [1.72, 10.83, 4.69], [5.21, 12.1, 9.62], [1.4, 5.31, 7.32], [11.09, 0.19, 11.28], [7.38, 1.64, 1.48], [7.31, 11.24, 0.68], [1.39, 0.82, 9.52], [1.59, 2.15, 12.51], [2.64, 11.49, 9.17], [9.39, 12.7, 7.06], [2.78, 4.54, 10.01], [5.12, 4.56, 9.86]], "Si": [[8.48, 2.63, 1.56], [7.15, 4.01, 4.49], [9.38, 11.71, 2.69], [3.06, 7.01, 7.0], [9.27, 6.48, 8.98], [7.76, 12.02, 4.44], [9.86, 2.42, 3.44], [0.7, 3.36, 12.5], [7.59, 10.56, 8.05], [9.47, 10.42, 9.54], [9.48, 5.99, 6.69], [8.55, 1.95, 9.83], [0.83, 6.57, 1.47], [5.89, 7.13, 10.8], [12.26, 3.06, 1.31], [5.71, 12.06, 8.21], [4.87, 7.23, 4.01], [8.84, 7.81, 5.2], [1.99, 5.27, 12.88], [8.61, 3.82, 6.43], [12.45, 3.63, 10.51], [2.74, 7.75, 4.86], [0.8, 9.88, 7.51], [10.56, 2.43, 6.94], [0.03, 5.3, 7.92], [0.04, 12.47, 0.9], [3.23, 8.93, 0.65], [9.72, 10.37, 11.9], [11.99, 9.88, 12.12], [1.61, 6.02, 3.64], [12.75, 12.01, 7.33], [4.32, 8.67, 7.98], [5.87, 4.8, 8.59], [4.33, 10.75, 6.77], [10.6, 8.38, 9.17], [11.85, 8.59, 7.12], [9.56, 7.84, 2.98], [11.19, 11.94, 9.03], [12.87, 11.47, 10.62], [0.9, 1.23, 4.52], [5.03, 5.01, 4.8], [1.69, 10.42, 9.65], [6.57, 8.5, 5.05], [2.32, 9.98, 5.74], [6.42, 10.06, 0.75], [6.69, 6.36, 1.11], [5.71, 1.3, 7.45], [7.75, 8.36, 1.62], [10.21, 6.63, 12.48], [5.82, 10.72, 4.82], [4.21, 4.98, 7.0], [7.23, 2.98, 8.16], [10.33, 2.46, 0.15], [0.91, 0.96, 8.12], [8.97, 11.33, 6.3], [11.84, 7.71, 11.12], [12.46, 10.26, 1.41], [9.98, 5.87, 1.83], [10.18, 3.25, 10.99], [9.23, 12.1, 0.36], [8.75, 8.42, 12.55], [3.24, 4.3, 3.44], [4.43, 11.82, 3.28], [3.77, 7.6, 10.08], [3.11, 9.39, 11.31], [1.22, 8.83, 1.75], [9.89, 0.75, 8.4], [11.11, 0.31, 12.78], [3.78, 4.84, 1.27], [6.71, 9.07, 11.65], [12.62, 2.99, 7.93], [10.76, 9.84, 3.1], [6.52, 8.51, 7.41], [0.04, 5.92, 10.16], [2.31, 5.83, 10.62], [4.33, 10.89, 1.19], [12.71, 5.11, 4.62], [10.88, 0.35, 3.47], [7.9, 4.77, 2.33], [12.4, 12.54, 5.08], [12.88, 1.12, 2.44], [0.52, 3.2, 5.71], [4.52, 7.04, 1.64], [7.03, 6.81, 8.82], [6.91, 5.41, 11.97], [10.43, 9.64, 5.54], [11.76, 6.36, 6.34], [11.28, 4.31, 2.99], [9.09, 5.26, 11.0]]}}, "density": {"method": "It's an input.", "g_per_cm3": 1.92}, "pressure": {"method": "The static pressure at that density, in r²SCAN+rVV10 by our DFT code.", "known_error": "It was within 1.5 GPa of VASP's in 19 films. It depends on the quench, and isn't a prediction of a deposited film's stress.", "gpa": 1.7}, "thermal_conductivity": {"method": "Calculated by the harmonic theory of Allen and Feldman, in r²SCAN+rVV10 without spin, by our plane-wave PAW DFT code. That relaxed the cell's atoms again at its volume, to 0.003 eV/Å, and found its force constants by perturbation theory, at 500 eV and the k-point (¼, ¼, ¼). They were interpolated to 4×4×4 wavevectors. The long-ranged forces of the Born charges are left out in this cell, where the filled and empty levels at that k-point, which may be a defect's, lie within 0.5 eV, and the levels there are smeared by 0.05 eV. A mode's diffusivity sums its couplings to the others by the heat flux, and we gave that sum's delta function a Gaussian's standard deviation of 1.1 meV, which is four spacings of the lower half of the modes. The modes have Bose–Einstein statistics, and the structure is frozen at every temperature. Anharmonicity, the long free paths of sound waves, any electrons' heat and a film's interfaces are left out.", "known_error": "It failed its check, and can read far too low. For 17 films of silicon nitride, silicon and carbon at room temperature, it gave a median 0.7 of the measured value, and 0.4 to 1.0 for eight in ten. It told them apart no better than one constant does. Hydrogenated silicon came out at a third of the measured value, and a bulk diamond-like carbon at under a tenth. Three carbon films read 0.8 to 1.5 at room temperature, and 0.4 to 0.9 at 100 K.", "at_300_k_w_per_m_k": 0.475, "along_x_y_and_z_at_300_k_w_per_m_k": [0.413, 0.422, 0.59], "by_temperature_w_per_m_k": {"100 K": 0.296, "150 K": 0.376, "200 K": 0.425, "250 K": 0.455, "300 K": 0.475, "400 K": 0.498, "500 K": 0.51, "600 K": 0.517}}, "run_times": ["r²SCAN+rVV10 relaxation, perturbation theory and Allen–Feldman sums in our DFT code (127 atoms): 1,940 s on 16 vCPUs (AMD EPYC)."]}